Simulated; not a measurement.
{"formula": "MnRhAs", "space_group": "P4/nmm", "property": "magnetic ground state among collinear orders", "method": {"name": "r²SCAN", "program": "dft", "known_error": "On metals of V to Ni other than oxides and halides in our tests, it told rightly whether a magnet has a net moment or is an antiferromagnet in 82 of 96, made strong magnets' net moments 14% too large on average, and gave moments to 13 of 22 that have no magnetic order. Its competing phases and elements may have used any of our builds. Put on one zero, their energies agreed within 0.13 meV per atom in nine of ten, but about one magnetic run in fifty ended in another state."}, "notes": ["The moments are spins alone, and a site's is that within a sphere whose radius is about 0.4 of its atom's shortest bond.", "Plain r²SCAN's moments in the antiferromagnetic metals that we tested were about right where the measured ones are large, but 1 to 2 μB too high where those are about 2 μB or less. Plain r²SCAN also gives moments, small or large, to many metals that have no magnetic order."], "caution": "Some of these results are doubtful; see the notes after them.", "values": {"magnetic_order": "antiferromagnetic", "kind_of_order_is_decided_in_this_method": true, "net_moment_μB_per_formula_unit": 0.0, "site_moments_μB": {"Mn": [2.93, -2.93], "Rh": [0.19, -0.19], "As": [0.08, -0.08]}, "list_of_orders": [{"order": "the ground state's order (spins opposed in none of the Mn–Mn pairs at 2.57 Å and all at 6.38 Å)", "energy_meV_per_magnetic_atom": -34}, {"order": "spins opposed in none of the Mn–Mn pairs at 2.57 Å and half at 6.38 Å", "energy_meV_per_magnetic_atom": -16.7}, {"order": "parallel spins", "energy_meV_per_magnetic_atom": 0}, {"order": "spins opposed in 1/4 of the Mn–Mn pairs at 2.57 Å and all at 6.38 Å", "energy_meV_per_magnetic_atom": 31}, {"order": "spins opposed in all of the Mn–Mn pairs at 2.57 Å and none at 6.38 Å", "energy_meV_per_magnetic_atom": 271}]}, "structure": {"origin_choice": 2, "cell": {"a": 3.636, "c": 6.37}, "sites": [["Mn", "2a", 0.75, 0.25, 0], ["Rh", "2c", 0.25, 0.25, 0.36], ["As", "2c", 0.25, 0.25, 0.7339]], "relaxed_in": "r²SCAN", "starting_structure": "a guess, made by putting other elements into another crystal's structure, and relaxing or resizing it with learned potentials"}, "ground_state": {"method": "r²SCAN", "program": "dft", "energy_above_hull_meV_per_atom": 167}, "notes_on_the_results": {"notes": ["By their coarse meshes of k-points, the list's energies can be several meV off.", "The crystal lies 167 meV per atom above another structure of this formula, a measured one (COD 1008986) in space group P-62m.", "Spins are parallel out to 5.75 Å, and opposed in all of the Mn–Mn pairs at 6.37 Å and in all at 6.87 Å. The spins form alternating (001) layers, 6.4 Å apart.", "This is the lowest state found from 11 collinear starts. The list's distances and energies, per Mn, are from rougher runs with fewer k-points, on the structure relaxed from parallel spins. With the two compared states relaxed and with the full k-points, this state lies 36 meV per Mn below parallel spins. The list leaves out further states, from +32 up."]}}